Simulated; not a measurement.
{"material": "amorphous Ta₅₀La₃₅Hf₁₅ oxide", "family": "amorphous high-κ oxides", "design": {"base": "Ta", "second": "Hf", "second_percent": 15, "third": "La", "third_percent": 35, "fourth": null, "fourth_percent": 0, "nitrogen": 0}, "nominal_atomic_percent": {"Hf": 4.88, "La": 11.38, "O": 67.48, "Ta": 16.26}, "method": "The learned potential PET-MAD-S 1.6 cooled 6 melts of about 102 atoms (starting temperature 4200 to 4500 K) at 93 to 98 K/ps, with its pressure corrected to DFT's, to 45% of their starting temperature, and then to 300 K in a few ps. r²SCAN+rVV10 then relaxed each glass's atoms and volume at 0 K. Springs kept the hot anions from pairing. So fast a quench leaves more disorder than a real glass has, and the composition may really crystallise or unmix. VASP then calculated the cells in r²SCAN+rVV10 at one k-point, without spin. A cell counts as relaxed if no force is over 0.15 eV/Å. A learned potential proposes how the ions follow a strain or a field, and directions in which it slides are pinned. That can leave one cell's modulus a fifth too high. The moduli are Voigt's averages, an upper bound. Neighbours are counted within 1.32 times the cation's usual distance to its three nearest anions, and their means are over the cations. The mean bond length averages each kind of bond's median. The formation energy is from the elements' crystals and molecules, whose runs had their own cutoff and k-meshes, with no correction. The electrons' responses are plain r²SCAN's. The spectrum is of independent electrons on a finer mesh, with the empty bands raised by HSE06's shift. Tauc's line is fitted where α is 30,000 to 200,000 per cm, and no gap is given where it ends well below the cells' lowest transitions. The index is at 633 nm, from ε∞ in a finite field, with that spectrum's dispersion.", "check_against_measurements": {"summary": "Against measurements on dense films and bulk glasses of oxides and oxynitrides, this method's mean error, and its root-mean-square error in a change, were: density 1% low and 5% (45 cases); Young's modulus 18% low and 21% (29 cases); index 1% high and 3% (34 cases); dielectric constant κ 3% low and 37% (76 cases); Tauc gap 13% low and 23% (31 cases, and 1 with no value). Over amorphous materials of all sorts, they were 1% high and 2% for 50 bond lengths, and 1% high and 13% for 53 coordination numbers. No formation energy or thermal conductivity was compared.", "properties": {"density": {"bar": "met", "least_change_taken_as_resolved": "12%"}, "Young's modulus": {"bar": "missed, with an error in a change of 21% (23% among films), against a bar of 11% and 64% for predicting no change", "least_change_taken_as_resolved": "26%"}, "refractive index": {"bar": "missed, with an error in a change of 4.1% among films, against a bar of 3.5% and 19% for predicting no change", "least_change_taken_as_resolved": "7%"}, "dielectric constant κ": {"bar": "missed, with an error in a change of 37% (45% among films), against a bar of 15% and 90% for predicting no change", "least_change_taken_as_resolved": "57%"}, "Tauc gap": {"bar": "missed, with an error in a change of 23%, against a bar of 9% and 39% for predicting no change", "least_change_taken_as_resolved": "26%"}, "mean bond length": {"bar": "missed, with an error in a change of 2.7% among films, against a bar of 2% and 22% for predicting no change", "least_change_taken_as_resolved": "4%"}, "mean coordination number": {"bar": "missed, with an error in a change of 13% (15% among films), against a bar of 10% and 69% for predicting no change", "least_change_taken_as_resolved": "17%"}}}, "known_limit": "In the comparison with measurements, five of nine films with much La or Zr had a calculated κ of 1.6 to 1.8 times the measured one, though two of LaLuO₃ had a third too little. So a rise in κ that comes from adding either may not be real.", "density_g_per_cm3": {"mean": 7.599, "standard_error": 0.052, "cells": 6}, "youngs_modulus_gpa": {"mean": 104.026, "standard_error": 1.87, "cells": 6}, "refractive_index": {"mean": 2.074, "standard_error": 0.013, "cells": 4}, "static_dielectric_constant": {"mean": 20.31, "standard_error": 1.12, "cells": 4}, "tauc_gap_ev": {"mean": 4.975, "standard_error": 0.075, "cells": 4}, "mean_coordination": {"mean": 6.495, "standard_error": 0.059, "cells": 6}, "mean_bond_length_angstrom": {"mean": 2.219, "standard_error": 0.007, "cells": 6}, "formation_energy_ev_per_atom": {"mean": -3.426, "standard_error": 0.008, "cells": 6}, "reuss_lower_bound_on_youngs_modulus_gpa": 98.475, "neighbours": {"Hf": {"O": {"number": 6.367, "median_distance_angstrom": 2.107}}, "La": {"O": {"number": 7.754, "median_distance_angstrom": 2.518}}, "O": {"Hf": {"number": 0.465, "median_distance_angstrom": 2.107}, "La": {"number": 1.302, "median_distance_angstrom": 2.518}, "Ta": {"number": 1.363, "median_distance_angstrom": 1.971}}, "Ta": {"O": {"number": 5.657, "median_distance_angstrom": 1.971}}}, "spectrum": {"note": "Near and below the gap it includes the defect states that so fast a quench leaves.", "photon_energy_ev": [4.0, 4.5, 5.0, 5.5, 6.0, 6.5, 7.0, 7.5, 8.0], "epsilon_2": [0.0, 0.003, 0.046, 0.504, 1.801, 3.645, 4.82, 5.166, 4.878]}, "notes_on_the_results": {"remarks": ["HSE06's highest filled and lowest empty levels at Γ, which may be a defect's, lie 4.76, 4.87, 4.55, 5.09 eV apart in the cells. It puts the six levels on each side of the gap 1.08 eV further apart, on average, than r²SCAN does.", "Tauc's line is fitted to the cells' mean r²SCAN spectrum of independent electrons, raised by that much, where α is 30,000 to 200,000 cm⁻¹. α first reaches 10,000 cm⁻¹ at 5.15 eV and 100,000 cm⁻¹ at 5.70 eV.", "The cells' own indices are 2.109, 2.076, 2.057, 2.052, and those cells' mean density is 7.594 g/cm³."]}, "run_times": ["melt and quench on the learned potential PET-MAD-S 1.6 (with VASP's single points, to correct its pressure), 6 runs (101 to 102 atoms): 10,010 to 10,894 s each on 4 vCPUs (AMD EPYC).", "r²SCAN+rVV10 relaxation in VASP, 6 runs (101 to 102 atoms): 692 to 9,646 s each on 16 vCPUs (AMD EPYC, Intel Xeon).", "r²SCAN response to a field in VASP, 4 runs (101 to 102 atoms): 1,880 to 5,270 s each on 16 vCPUs (AMD EPYC, Intel Xeon).", "r²SCAN+rVV10 force constants in VASP, 4 runs (101 to 102 atoms): 794 to 1,338 s each on 16 vCPUs (AMD EPYC, Intel Xeon).", "r²SCAN+rVV10 elastic constants in VASP, 6 runs (101 to 102 atoms): 1,462 to 4,185 s each on 16 vCPUs (AMD EPYC, Intel Xeon).", "HSE06 levels in VASP, 4 runs (101 to 102 atoms): 351 to 576 s each on 16 vCPUs (AMD EPYC, Intel Xeon).", "r²SCAN optical spectrum in VASP, 4 runs (101 to 102 atoms): 759 to 1,598 s each on 16 vCPUs (AMD EPYC, Intel Xeon).", "r²SCAN response to a field in VASP (again, by damped steps, as the Born charges had missed their sum rule) (101 atoms): 4,206 s on 16 vCPUs (AMD EPYC)."]}